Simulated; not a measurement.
{"material": "amorphous SiO₂/largely crystalline HfO₂ with an oxide layer of Mg, at 3.6×10¹⁴ cations/cm²", "family": "thinner and thicker dipole layers between amorphous silica and largely crystalline hafnia", "design": {"dopant": "Mg", "codopant": null, "share": 50, "cations": 4}, "added_cations_1e14_per_cm2": {"Mg": 3.63}, "method": "Learned potentials made this structure. NEP89 quenched the two films, and PET-MAD relaxed them, and then, with every mass set to 25 u, melted the middle of the stack at 5000 K, held it at 3200 K for 4.5 ps, cooled it to 1400 K in 9 ps and then to 100 K, and relaxed it. r²SCAN at 500 eV (PAW, Γ point, dipole correction) then relaxed it for up to 12 steps, towards 0.12 eV/Å. Atoms tagged 0 stayed where the potentials put them, and those tagged 2 moved as one body. The undoped stacks' and crystalline oxides' values were calculated beforehand in the DFT code, with the same PAW files. A threshold shift is the vacuum step of a blank, which is the same stack with a layer of HfO₂, less this stack's. The blank's layer has as many cations as this one. What HSE06 adds to the blank is taken from a blank with eight. No cell was tested for whether bonds still join the silica to the hafnia.", "check_against_measurements": "At this dose the method failed its check. With La, Al and Y, mean shifts from the blank were 0.165 V off, where predicting no shift gives 0.166, though the three came out in the measured order. From the stack with no layer, which wasn't the check's zero, they were 0.05 V off. The measured values were interpolated or scaled from other doses, and the other elements and quantities are unchecked at this one. Measured with Mg alone, in other stacks: −0.2 V (Ritzenthaler et al., ICICDT 2015) and −0.5 V (Sato et al., VLSI Symposium 2008), both at unknown doses.", "limits": "There is no silicon channel, gate metal or fixed charge, and the layer was put at the interface by hand. The potentials have no explicit long-range electrostatics. PET-MAD's energies favour large dipoles more than r²SCAN's do, so it probably exaggerates differences between layers. The slab's free faces can set its gap. The melt's height is fixed by an assumed volume for each oxide, which the added thickness mostly repeats.", "note": "This is one small glass. Its step scatters from glass to glass by 0.6 to 1.2 V, depending on the layer, so only the mean of many is a prediction. A state's shares are as the DFT code divides it among the atoms, and another division would give other shares.", "zero_of_the_shifts": "The blank only adds HfO₂ to HfO₂, which should shift nothing, yet its vacuum step lies 0.21 ± 0.05 V from that of the stack with no layer, for an unknown cause. So the zero of these shifts is unsure by about that much, and those from the blank were mostly more negative than the measured ones.", "threshold_shift_of_all_cells_V": {"mean": -0.235, "standard_error": 0.078, "cells": 127, "mean_from_the_stack_with_no_layer": -0.021}, "r2SCAN": {"vacuum_step_hafnia_less_silica_eV": -2.644, "slab_gap_eV": 2.799, "highest_filled_state_shares": {"Si": 0.04, "O": 0.94, "Hf": 0.01, "Mg": 0.01}, "lowest_empty_state_shares": {"Si": 0.0, "O": 0.47, "Hf": 0.53, "Mg": 0.0}, "threshold_shift_V": 0.932, "largest_force_left_eV_per_angstrom": 0.38, "dopants": {"Mg": {"effective_coordination_number": 3.83, "oxygen_bond_angstrom": 2.029, "share_of_its_oxygens_on_Si": 0.47, "share_of_its_oxygens_on_Hf": 0.73}}, "Si_O_Si_bridges": 40, "oxygens_on_one_Si": 16, "O_O_bonds": 0}, "structure_from_the_learned_potentials": {"cell_angstrom": [10.5, 10.5, 28.0], "elements": "Si O Si O O O O Si Si Si O Si Si O O O O O Si O O O Si Si O O Si O O Si Si O Si O O O O O Si O O Si O O O O O Si Si O O O O Si Si O O O O O O Si Si O O O O Si O Si O O O Hf Hf O Hf Hf O Hf Hf O O O O O O O O O Hf Hf Hf O O O O O O O Hf Hf Hf Hf O O O O Hf O O O Hf O O Hf O O O O O Hf O O O O O Hf O O O O Hf O Hf Hf Hf Hf O O O O O Hf Mg O O O Mg O Mg Mg", "tags": "11111001000011011001110101010110000100111000010100101100000111001011101122211121121121111122211112121112121211111212221211212212111211111211122111111111", "positions_angstrom": [[6.396, 6.812, 10.092], [9.948, 2.819, 10.965], [0.79, 3.684, 10.934], [3.592, 1.425, 12.557], [7.16, 0.214, 10.236], [4.228, 0.771, 6.421], [3.615, 0.023, 8.775], [0.356, 6.719, 10.518], [8.544, 1.323, 6.536], [1.654, 8.799, 7.041], [7.317, 7.693, 6.518], [6.32, 3.353, 6.573], [9.748, 7.428, 13.034], [7.045, 3.191, 10.515], [10.498, 6.438, 8.962], [6.706, 5.714, 11.229], [9.62, 7.334, 11.425], [3.289, 8.769, 6.872], [4.272, 9.977, 7.39], [6.756, 8.244, 10.723], [8.249, 1.459, 12.512], [0.576, 6.564, 13.648], [1.027, 1.058, 6.252], [5.733, 2.989, 9.569], [3.034, 5.487, 8.438], [4.622, 2.028, 10.229], [7.544, 6.204, 7.16], [1.695, 7.471, 10.887], [8.376, 9.32, 8.401], [2.945, 9.263, 15.105], [6.815, 4.189, 11.779], [3.107, 3.1, 7.547], [0.102, 6.146, 7.382], [7.594, 2.522, 5.988], [7.888, 10.376, 6.121], [7.889, 4.353, 12.987], [9.104, 5.886, 6.853], [1.35, 9.315, 8.582], [3.828, 0.864, 11.028], [9.7, 0.314, 10.41], [0.48, 5.234, 11.24], [2.081, 4.222, 8.082], [1.308, 1.248, 7.857], [0.946, 4.78, 7.075], [2.177, 1.953, 5.474], [1.73, 3.188, 12.18], [8.712, 1.345, 8.181], [6.372, 9.72, 11.294], [7.343, 9.203, 7.121], [6.665, 4.953, 6.58], [7.203, 1.796, 15.761], [1.139, 9.95, 5.994], [4.772, 10.055, 11.146], [3.954, 5.537, 9.779], [8.544, 0.18, 9.305], [5.803, 9.532, 7.512], [6.145, 2.661, 8.051], [0.892, 7.412, 6.732], [7.179, 6.339, 8.739], [5.48, 3.672, 12.532], [1.459, 3.613, 9.454], [7.545, 5.495, 14.09], [2.012, 0.276, 8.969], [4.918, 3.121, 5.736], [3.335, 5.152, 11.231], [10.025, 1.533, 5.892], [2.232, 0.741, 10.512], [9.582, 1.394, 11.685], [5.069, 4.43, 9.455], [3.613, 2.255, 6.247], [4.789, 6.922, 9.806], [6.624, 9.681, 12.932], [2.208, 9.732, 20.677], [9.214, 8.061, 21.808], [0.474, 5.624, 20.199], [0.436, 3.794, 18.966], [9.207, 2.677, 19.618], [0.468, 2.458, 16.862], [9.223, 4.634, 20.705], [0.687, 5.999, 15.579], [4.474, 6.15, 15.353], [7.464, 6.816, 21.935], [6.05, 6.181, 14.012], [7.483, 1.233, 19.377], [5.712, 1.668, 21.382], [2.872, 2.866, 14.654], [5.174, 4.414, 16.095], [6.004, 10.109, 17.224], [0.276, 4.135, 15.913], [7.659, 8.959, 18.418], [3.955, 0.333, 21.215], [7.456, 0.332, 21.226], [5.711, 8.069, 21.801], [3.884, 8.995, 18.185], [3.935, 3.751, 19.232], [7.846, 4.829, 15.535], [2.364, 2.276, 17.555], [3.966, 9.255, 22.518], [7.516, 6.424, 18.271], [9.214, 1.664, 21.398], [10.387, 9.516, 15.406], [1.864, 1.308, 13.687], [4.283, 0.418, 17.529], [3.974, 5.627, 20.198], [4.091, 6.378, 18.285], [2.213, 1.668, 21.38], [0.543, 6.572, 18.242], [2.203, 7.162, 20.001], [3.574, 3.744, 12.856], [3.924, 1.193, 19.419], [0.559, 1.037, 15.498], [3.594, 0.143, 15.695], [2.176, 2.75, 19.639], [5.724, 4.641, 20.695], [5.315, 2.266, 17.571], [0.453, 0.33, 21.225], [5.704, 7.161, 19.995], [3.964, 6.814, 21.938], [3.28, 5.489, 13.843], [0.46, 9.25, 22.526], [1.88, 9.777, 14.011], [5.872, 8.043, 18.074], [7.453, 9.254, 22.526], [2.535, 6.165, 16.315], [2.223, 4.638, 20.696], [0.464, 6.81, 21.944], [7.362, 3.746, 18.859], [7.479, 5.625, 20.197], [0.436, 1.381, 19.443], [5.819, 7.49, 16.211], [9.098, 2.12, 17.571], [5.713, 9.734, 20.666], [7.998, 0.229, 17.29], [9.841, 9.626, 17.475], [6.938, 3.475, 16.667], [9.177, 7.685, 17.99], [5.653, 2.754, 19.625], [2.21, 8.064, 21.806], [1.866, 8.689, 16.259], [9.87, 7.416, 16.063], [9.888, 8.905, 13.598], [9.217, 7.158, 20.0], [9.208, 9.728, 20.68], [2.474, 7.488, 17.947], [3.71, 3.184, 16.418], [8.43, 6.818, 13.775], [0.281, 1.015, 12.693], [3.998, 8.172, 14.565], [6.181, 8.228, 14.204], [8.401, 10.047, 15.445], [2.268, 6.429, 12.377], [7.534, 0.676, 14.034]]}, "structure_after_r2SCAN": {"cell_angstrom": [10.5, 10.5, 28.0], "elements": "Si O Si O O O O Si Si Si O Si Si O O O O O Si O O O Si Si O O Si O O Si Si O Si O O O O O Si O O Si O O O O O Si Si O O O O Si Si O O O O O O Si Si O O O O Si O Si O O O Hf Hf O Hf Hf O Hf Hf O O O O O O O O O Hf Hf Hf O O O O O O O Hf Hf Hf Hf O O O O Hf O O O Hf O O Hf O O O O O Hf O O O O O Hf O O O O Hf O Hf Hf Hf Hf O O O O O Hf Mg O O O Mg O Mg Mg", "tags": "11111001000011011001110101010110000100111000010100101100000111001011101122211121121121111122211112121112121211111212221211212212111211111211122111111111", "positions_angstrom": [[6.421, 6.863, 10.075], [9.983, 2.919, 10.89], [0.809, 3.794, 10.923], [3.66, 1.567, 12.514], [7.131, 0.255, 10.167], [4.228, 0.771, 6.421], [3.615, 0.023, 8.775], [0.568, 6.758, 10.435], [8.544, 1.323, 6.536], [1.654, 8.799, 7.041], [7.317, 7.693, 6.518], [6.32, 3.353, 6.573], [10.104, 7.723, 12.844], [7.1, 3.283, 10.433], [10.498, 6.438, 8.962], [6.712, 5.771, 11.218], [9.955, 7.627, 11.259], [3.289, 8.769, 6.872], [4.272, 9.977, 7.39], [6.781, 8.289, 10.719], [8.143, 1.712, 12.341], [0.993, 7.061, 13.519], [1.027, 1.058, 6.252], [5.765, 3.052, 9.545], [3.034, 5.487, 8.438], [4.666, 2.091, 10.228], [7.544, 6.204, 7.16], [1.987, 7.412, 10.674], [8.376, 9.32, 8.401], [2.987, 9.507, 14.796], [6.944, 4.24, 11.729], [3.107, 3.1, 7.547], [0.102, 6.146, 7.382], [7.594, 2.522, 5.988], [7.888, 10.376, 6.121], [8.126, 4.489, 12.823], [9.104, 5.886, 6.853], [1.35, 9.315, 8.582], [3.862, 0.926, 11.009], [9.675, 0.375, 10.44], [0.47, 5.328, 11.234], [2.081, 4.222, 8.082], [1.308, 1.248, 7.857], [0.946, 4.78, 7.075], [2.177, 1.953, 5.474], [1.783, 3.295, 12.155], [8.712, 1.345, 8.181], [6.398, 9.775, 11.259], [7.343, 9.203, 7.121], [6.665, 4.953, 6.58], [7.404, 2.105, 15.579], [1.139, 9.95, 5.994], [4.784, 10.102, 11.177], [3.989, 5.603, 9.721], [8.544, 0.18, 9.305], [5.803, 9.532, 7.512], [6.145, 2.661, 8.051], [0.892, 7.412, 6.732], [7.179, 6.339, 8.739], [5.671, 3.725, 12.595], [1.512, 3.652, 9.477], [7.898, 5.688, 13.877], [2.012, 0.276, 8.969], [4.918, 3.121, 5.736], [3.421, 5.234, 11.194], [10.025, 1.533, 5.892], [2.257, 0.775, 10.515], [9.536, 1.543, 11.635], [5.095, 4.485, 9.423], [3.613, 2.255, 6.247], [4.816, 6.99, 9.771], [6.781, 9.836, 12.848], [2.446, 10.187, 20.4], [9.452, 8.516, 21.531], [0.713, 6.079, 19.922], [0.68, 4.241, 18.704], [9.44, 3.136, 19.346], [0.693, 2.911, 16.613], [9.462, 5.09, 20.428], [0.963, 6.508, 15.464], [4.826, 6.599, 15.028], [7.703, 7.271, 21.659], [6.49, 6.538, 13.889], [7.723, 1.673, 19.103], [5.95, 2.124, 21.105], [2.982, 3.16, 14.558], [5.47, 4.878, 15.906], [6.15, 10.609, 17.086], [0.587, 4.619, 15.722], [7.846, 9.415, 18.181], [4.193, 0.788, 20.938], [7.694, 0.788, 20.949], [5.95, 8.524, 21.524], [4.02, 9.474, 17.9], [4.159, 4.22, 18.944], [8.19, 5.077, 15.343], [2.601, 2.7, 17.318], [4.205, 9.71, 22.241], [7.733, 6.88, 18.002], [9.453, 2.12, 21.121], [10.485, 9.901, 15.11], [1.87, 1.665, 13.535], [4.402, 0.901, 17.198], [4.213, 6.083, 19.921], [4.383, 6.865, 18.049], [2.452, 2.124, 21.103], [0.774, 7.005, 17.918], [2.441, 7.617, 19.724], [3.735, 3.912, 12.733], [4.147, 1.636, 19.15], [0.676, 1.412, 15.36], [3.724, 0.311, 15.425], [2.415, 3.196, 19.374], [5.963, 5.096, 20.418], [5.506, 2.718, 17.32], [0.692, 0.786, 20.948], [5.943, 7.616, 19.718], [4.202, 7.269, 21.662], [3.67, 5.693, 13.676], [0.698, 9.706, 22.249], [1.86, 10.094, 13.801], [6.045, 8.549, 17.815], [7.692, 9.709, 22.249], [2.856, 6.47, 16.137], [2.462, 5.094, 20.419], [0.703, 7.265, 21.668], [7.594, 4.195, 18.619], [7.718, 6.08, 19.92], [0.666, 1.828, 19.171], [6.042, 8.076, 15.92], [9.304, 2.609, 17.31], [5.952, 10.189, 20.389], [8.171, 0.672, 17.041], [10.003, 10.098, 17.193], [7.17, 3.829, 16.452], [9.368, 8.157, 17.724], [5.871, 3.201, 19.348], [2.449, 8.519, 21.529], [1.922, 8.904, 15.969], [9.975, 7.834, 15.815], [9.903, 9.209, 13.366], [9.455, 7.613, 19.723], [9.446, 10.183, 20.403], [2.73, 7.902, 17.679], [3.852, 3.836, 16.236], [8.871, 6.945, 13.576], [0.148, 1.251, 12.772], [3.874, 8.334, 14.164], [7.208, 8.519, 14.237], [8.374, 10.195, 15.219], [2.814, 6.911, 12.31], [7.475, 0.948, 13.879]]}, "run_times": ["melt and quench of 2 cells with the learned potential PET-MAD, 64 runs (152 atoms): 2,771 to 5,399 s each on 4 vCPUs (AMD EPYC, Intel Xeon).", "r²SCAN relaxation, 128 runs (152 atoms): 72 to 537 s each on 16 vCPUs (AMD EPYC, Intel Xeon).", "HSE06 single point, 4 runs (152 atoms): 340 to 747 s each on 16 vCPUs (AMD EPYC, Intel Xeon)."]}